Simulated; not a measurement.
{"material": "amorphous Sc₀.₇Ga₀.₃O₁.₅ on GaN", "family": "amorphous insulators on GaN and silicon carbide", "design": {"channel": "GaN", "host": "Sc", "guest": "Ga", "share": 0.3, "nitrogen": 0}, "what": "one cell of amorphous Sc₀.₇Ga₀.₃O₁.₅", "formula": "Ga13Sc31O66", "method": "Quenched from the melt with the learned potential PET-MAD, which also gave the vibrations, and relaxed with its cell in r²SCAN (our DFT code). The gap with vibrations is from one snapshot, so its difference from the gap at rest is noisy. A gap is at Γ. It passes over one filled level for every 20 anions, and up to as many empty ones that are spread over fewer than ten atoms. Our DFT code is version 0.2.0, and VASP is version 6.6.1, in our patched build r10. PET-MAD gives forces in two ways, as the gradient of its energy and by a quicker direct prediction, which needn't agree with it. This cell was quenched with the gradient, and the glasses in the method's own check against measurements with the direct forces. The optical permittivity is from r²SCAN in VASP.", "check_against_measurements": {"summary": "Barriers for holes were compared with 18 photoemission values from three groups, mostly of simple oxides on GaN. A change of insulator within one group's values was 0.63 eV off, against 1.03 eV for predicting no change, but among the metal oxides alone it was hardly better than predicting no change. Barriers for electrons failed the same check (1.6 eV off, no better than no change), and oxynitrides, the interface's own dipole and the other properties are unchecked.", "properties": {"barrier for holes": {"bar": "missed, with an error in a change of 0.63 eV, where 0.5 was allowed and predicting no change gives 1.03", "least_change_taken_as_resolved": "0.65 eV"}}, "failed": {"barrier for electrons": "an error in a change of 1.63 eV, against a bar of 0.50 and 1.60 for predicting no change"}}, "known_limit": "Against 12 measured cases on GaN and SiC, ten of this method's conduction edges were within about 0.8 eV, as often high as low. MgO's was about 3 eV too low, and that of an oxide of Al and Ti 1.5 eV too high. So a change in the barrier for electrons between insulators was no better than predicting none.", "caveats": ["By our own rule, a cell is partly crystallised if its cations' strongest Bragg peak is over half a perfect crystal's. Glassy ones have 0.15 to 0.4 of it, and some lie between.", "The hybrid's gaps of these glasses can miss those of real films by about 2 eV either way. Silica's is 9.9 eV against a measured 8.9 (Afanas'ev and Stesmans, 2000), and MgO's barriers on GaN are 2.3 eV for holes and 0.1 for electrons, against a measured 1.2 and 2.8 (Supardan and colleagues, 2019)."], "quench_ps": 15.0, "partly_crystallised": false, "density_g_cm3": 4.111, "optical_permittivity_zz": 4.047, "gap_ev": {"r2scan": 3.975, "hse06": 5.093, "dielectric_dependent_pbe0": 5.814, "dielectric_dependent_pbe0_with_vibrations": 5.478}, "cations": {"Ga": {"anions_around": 4.615, "median_bond_angstrom": 1.889}, "Sc": {"anions_around": 5.903, "median_bond_angstrom": 2.111}}, "largest_force_left_ev_angstrom": 0.053, "structure_from_learned_potential": {"lattice_angstrom": [[11.075, 0.0, 0.0], [0.0, 11.075, 0.0], [0.0, 0.0, 11.075]], "sites_fractional": [["Ga", 0.2166, 0.2501, 0.4276], ["O", 0.8414, 0.8402, 0.5985], ["O", 0.3877, 0.9603, 0.5159], ["Sc", 0.1618, 0.7899, 0.9224], ["O", 0.4701, 0.9671, 0.1277], ["Sc", 0.7776, 0.012, 0.6327], ["O", 0.224, 0.9955, 0.1376], ["O", 0.3519, 0.2425, 0.5165], ["Sc", 0.9004, 0.8484, 0.4205], ["O", 0.1051, 0.6418, 0.827], ["O", 0.7862, 0.5278, 0.9457], ["O", 0.6324, 0.0065, 0.521], ["O", 0.1728, 0.1034, 0.3572], ["Sc", 0.8377, 0.4143, 0.0808], ["O", 0.0621, 0.879, 0.5099], ["Sc", 0.3443, 0.9931, 0.7085], ["Sc", 0.4214, 0.3491, 0.9882], ["Sc", 0.2567, 0.6168, 0.7209], ["Sc", 0.6529, 0.3922, 0.3069], ["O", 0.5367, 0.3855, 0.6315], ["Sc", 0.6554, 0.6401, 0.0328], ["O", 0.7197, 0.9142, 0.7786], ["O", 0.867, 0.3684, 0.6506], ["Sc", 0.587, 0.4995, 0.8032], ["O", 0.3561, 0.657, 0.4698], ["Sc", 0.4675, 0.7682, 0.7949], ["O", 0.7199, 0.1848, 0.7121], ["Ga", 0.9416, 0.1522, 0.0305], ["O", 0.0967, 0.609, 0.3033], ["Sc", 0.3733, 0.3219, 0.681], ["O", 0.3272, 0.7103, 0.905], ["O", 0.739, 0.8185, 0.2865], ["Sc", 0.8911, 0.2413, 0.7813], ["Sc", 0.7288, 0.7336, 0.7093], ["Sc", 0.5207, 0.563, 0.5484], ["O", 0.4776, 0.8505, 0.3197], ["Ga", 0.7375, 0.6507, 0.3292], ["Ga", 0.1138, 0.1033, 0.1999], ["O", 0.5635, 0.7595, 0.6334], ["O", 0.3426, 0.5715, 0.2325], ["O", 0.4345, 0.5705, 0.7264], ["O", 0.2423, 0.8288, 0.3292], ["Ga", 0.8578, 0.5371, 0.5522], ["O", 0.2695, 0.4496, 0.0426], ["O", 0.9423, 0.0869, 0.6848], ["Sc", 0.1436, 0.3207, 0.9409], ["Ga", 0.3902, 0.4122, 0.278], ["O", 0.1694, 0.6996, 0.0888], ["O", 0.687, 0.5538, 0.65], ["O", 0.4515, 0.1222, 0.3119], ["Ga", 0.0653, 0.3838, 0.628], ["Ga", 0.7152, 0.9626, 0.9332], ["O", 0.2291, 0.3845, 0.3263], ["Sc", 0.9563, 0.5392, 0.859], ["O", 0.016, 0.4899, 0.5116], ["O", 0.011, 0.4708, 0.0392], ["Ga", 0.5831, 0.1719, 0.8134], ["O", 0.2938, 0.3114, 0.8473], ["O", 0.8596, 0.6684, 0.439], ["O", 0.5029, 0.3379, 0.1758], ["O", 0.3119, 0.8036, 0.6892], ["Sc", 0.3427, 0.9783, 0.2825], ["Sc", 0.7012, 0.3351, 0.5785], ["O", 0.4001, 0.1761, 0.0318], ["O", 0.1786, 0.0443, 0.6578], ["O", 0.5105, 0.5245, 0.9842], ["Sc", 0.5411, 0.1424, 0.1476], ["O", 0.9795, 0.8432, 0.2451], ["Sc", 0.3724, 0.6196, 0.0533], ["Ga", 0.5921, 0.864, 0.1881], ["O", 0.2205, 0.9659, 0.881], ["O", 0.7501, 0.4563, 0.4436], ["O", 0.2312, 0.4479, 0.6237], ["O", 0.8493, 0.2751, 0.962], ["O", 0.0432, 0.1611, 0.8851], ["Sc", 0.1782, 0.5481, 0.454], ["O", 0.4976, 0.4502, 0.3952], ["Ga", 0.079, 0.024, 0.7949], ["Ga", 0.4394, 0.6818, 0.3175], ["O", 0.4598, 0.1444, 0.7002], ["Sc", 0.844, 0.9245, 0.1568], ["O", 0.7759, 0.2951, 0.2112], ["Sc", 0.7903, 0.1451, 0.3185], ["O", 0.0843, 0.2499, 0.5303], ["O", 0.025, 0.8652, 0.8119], ["O", 0.0915, 0.2357, 0.1008], ["O", 0.942, 0.088, 0.1975], ["Sc", 0.0475, 0.0682, 0.5292], ["O", 0.5506, 0.3286, 0.8618], ["O", 0.8785, 0.0393, 0.4454], ["Sc", 0.1435, 0.5127, 0.1589], ["O", 0.6598, 0.2336, 0.4271], ["O", 0.695, 0.0382, 0.2112], ["O", 0.5893, 0.6693, 0.4066], ["O", 0.4533, 0.938, 0.849], ["Sc", 0.4977, 0.1336, 0.4862], ["O", 0.6246, 0.6867, 0.857], ["O", 0.0385, 0.3858, 0.7973], ["Ga", 0.1226, 0.7634, 0.2387], ["O", 0.8952, 0.6287, 0.706], ["O", 0.8713, 0.0012, 0.991], ["Sc", 0.2477, 0.8191, 0.5132], ["O", 0.5177, 0.7072, 0.1447], ["O", 0.7035, 0.8364, 0.0507], ["O", 0.1483, 0.6768, 0.5823], ["Sc", 0.0081, 0.768, 0.6647], ["O", 0.6241, 0.0988, 0.9578], ["Sc", 0.3554, 0.01, 0.9933], ["Sc", 0.5475, 0.858, 0.4879], ["O", 0.7293, 0.5467, 0.1951]]}, "structure_after_r2scan": {"lattice_angstrom": [[10.978, 0.019, 0.086], [0.019, 11.203, -0.019], [0.086, -0.019, 11.023]], "sites_fractional": [["Ga", 0.216, 0.2511, 0.4282], ["O", 0.8423, 0.8406, 0.5975], ["O", 0.3898, 0.9583, 0.517], ["Sc", 0.1644, 0.7906, 0.9199], ["O", 0.4707, 0.9686, 0.1264], ["Sc", 0.7776, 0.0115, 0.6325], ["O", 0.225, 0.9977, 0.1381], ["O", 0.3507, 0.2385, 0.5177], ["Sc", 0.9012, 0.848, 0.4193], ["O", 0.1053, 0.6424, 0.8288], ["O", 0.7823, 0.5242, 0.9428], ["O", 0.6345, 0.0056, 0.5183], ["O", 0.1731, 0.105, 0.3579], ["Sc", 0.8323, 0.4114, 0.0786], ["O", 0.0643, 0.878, 0.508], ["Sc", 0.3448, 0.9913, 0.7088], ["Sc", 0.4225, 0.3504, 0.991], ["Sc", 0.2565, 0.6154, 0.7195], ["Sc", 0.6521, 0.3906, 0.3101], ["O", 0.5384, 0.3869, 0.6363], ["Sc", 0.6543, 0.6402, 0.0314], ["O", 0.7191, 0.9132, 0.7779], ["O", 0.8666, 0.3663, 0.6537], ["Sc", 0.5887, 0.4993, 0.8038], ["O", 0.3568, 0.658, 0.4719], ["Sc", 0.4673, 0.768, 0.7939], ["O", 0.72, 0.1823, 0.7122], ["Ga", 0.9425, 0.1523, 0.0303], ["O", 0.0965, 0.6125, 0.3057], ["Sc", 0.3721, 0.3206, 0.6799], ["O", 0.3288, 0.7092, 0.9055], ["O", 0.7402, 0.8183, 0.2844], ["Sc", 0.8912, 0.2387, 0.7813], ["Sc", 0.7295, 0.7348, 0.7082], ["Sc", 0.5213, 0.5635, 0.5479], ["O", 0.4803, 0.8525, 0.3193], ["Ga", 0.7382, 0.6527, 0.3247], ["Ga", 0.114, 0.1056, 0.2003], ["O", 0.5647, 0.7597, 0.6311], ["O", 0.3424, 0.5718, 0.2352], ["O", 0.4363, 0.5741, 0.726], ["O", 0.2488, 0.8244, 0.3262], ["Ga", 0.8532, 0.5391, 0.5515], ["O", 0.2676, 0.4506, 0.046], ["O", 0.9422, 0.0839, 0.6857], ["Sc", 0.1422, 0.3235, 0.9419], ["Ga", 0.389, 0.4152, 0.2798], ["O", 0.1693, 0.6985, 0.0878], ["O", 0.6884, 0.5571, 0.6475], ["O", 0.4515, 0.1204, 0.3115], ["Ga", 0.061, 0.3844, 0.6273], ["Ga", 0.715, 0.9632, 0.9321], ["O", 0.2276, 0.3859, 0.3301], ["Sc", 0.9558, 0.5394, 0.8582], ["O", 0.0135, 0.4913, 0.5126], ["O", 0.0068, 0.4708, 0.0401], ["Ga", 0.5817, 0.1732, 0.816], ["O", 0.296, 0.3176, 0.8489], ["O", 0.8564, 0.6691, 0.4387], ["O", 0.5014, 0.338, 0.1776], ["O", 0.3087, 0.8031, 0.6914], ["Sc", 0.3434, 0.9783, 0.2812], ["Sc", 0.7021, 0.3306, 0.5794], ["O", 0.4012, 0.1779, 0.0314], ["O", 0.179, 0.0414, 0.6568], ["O", 0.5103, 0.5251, 0.9848], ["Sc", 0.5424, 0.1438, 0.1464], ["O", 0.9825, 0.8454, 0.2429], ["Sc", 0.3702, 0.6192, 0.0537], ["Ga", 0.5927, 0.8652, 0.1856], ["O", 0.2211, 0.9672, 0.8814], ["O", 0.7513, 0.4509, 0.4453], ["O", 0.2308, 0.448, 0.6222], ["O", 0.8497, 0.2734, 0.9618], ["O", 0.0453, 0.1621, 0.8835], ["Sc", 0.1782, 0.5481, 0.454], ["O", 0.495, 0.4476, 0.3997], ["Ga", 0.0784, 0.0229, 0.796], ["Ga", 0.4369, 0.6861, 0.3165], ["O", 0.4579, 0.146, 0.7039], ["Sc", 0.8456, 0.9252, 0.1545], ["O", 0.7712, 0.2911, 0.2099], ["Sc", 0.7893, 0.1423, 0.3187], ["O", 0.0826, 0.2493, 0.5331], ["O", 0.026, 0.8652, 0.8123], ["O", 0.0907, 0.2365, 0.1016], ["O", 0.9417, 0.0876, 0.1972], ["Sc", 0.0501, 0.0665, 0.5281], ["O", 0.5582, 0.329, 0.8674], ["O", 0.8799, 0.0372, 0.445], ["Sc", 0.1386, 0.5157, 0.1589], ["O", 0.6583, 0.2321, 0.4285], ["O", 0.6949, 0.0362, 0.2115], ["O", 0.5882, 0.6675, 0.4028], ["O", 0.4548, 0.9369, 0.8475], ["Sc", 0.4973, 0.1296, 0.4849], ["O", 0.6249, 0.6867, 0.8568], ["O", 0.0389, 0.3873, 0.7982], ["Ga", 0.125, 0.7636, 0.2389], ["O", 0.8952, 0.6308, 0.7074], ["O", 0.8711, 0.0042, 0.9891], ["Sc", 0.249, 0.8173, 0.5139], ["O", 0.5148, 0.7101, 0.142], ["O", 0.7057, 0.8375, 0.0485], ["O", 0.1478, 0.6764, 0.582], ["Sc", 0.0082, 0.7689, 0.6645], ["O", 0.6233, 0.0981, 0.9587], ["Sc", 0.3573, 0.013, 0.9926], ["Sc", 0.5513, 0.8574, 0.4862], ["O", 0.7279, 0.5449, 0.1947]]}, "run_times": ["r²SCAN and HSE06 on the channel's crystal in our DFT code (4 atoms): 11 s on 16 vCPUs (Intel Xeon).", "melt and quench of the insulator on the channel with PET-MAD, 10 runs (292 atoms): 1,356 to 5,800 s each on 16 vCPUs (AMD EPYC).", "r²SCAN relaxation of the stack in our DFT code, 10 runs (382 atoms): 330 to 889 s each on 16 vCPUs (AMD EPYC, Intel Xeon).", "melt, quench and vibrations of the glass with PET-MAD, on its energy's gradient, 6 runs (110 atoms): 4,168 to 4,472 s each on 4 vCPUs (AMD EPYC).", "r²SCAN relaxation of the glass in our DFT code, 6 runs (110 atoms): 102 to 1,292 s each on 16 vCPUs (AMD EPYC, Intel Xeon).", "levels of the glass in our DFT code, once with HSE06 and twice with dielectric-dependent PBE0, 6 runs (110 atoms): 238 to 646 s each on 16 vCPUs (AMD EPYC, Intel Xeon)."]}